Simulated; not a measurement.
{"formula": "YRu2IrB", "space_group": "P4/mmm", "property": "plasma frequency and Fermi velocity", "method": {"name": "r²SCAN", "program": "The DFT code and BoltzTraP2 26.3.1", "known_error": "In our tests on 28 metals, its plasma frequencies missed the measured ones by 13% in the median and were mostly too high, most of all in the magnets Fe and FeSn, at 1.7 and 2.6 times the measured."}, "notes": ["BoltzTraP2 interpolated the bands from 252 irreducible k-points. The sums over the Fermi surface are at 300 K, without spin–orbit coupling. The plasma frequency is Drude's, unscreened. All electrons are taken to have one mean free path λ, which isn't calculated. Correlations that make electrons heavier are left out."], "structure": {"cell": {"a": 4.194, "c": 4.155}, "sites": [["Y", "1a", 0, 0, 0], ["Ru", "2e", 0, 0.5, 0.5], ["Ir", "1c", 0.5, 0.5, 0], ["B", "1d", 0.5, 0.5, 0.5]], "relaxed_in": "r²SCAN", "starting_structure": "a calculated one from the Alexandria database"}, "values": {"plasma_frequency_eV": 4.67, "rms_fermi_velocity_1e5_m_per_s": 4.75, "resistivity_times_mean_free_path_1e-16_ohm_m2": 11.8, "lowest_plasma_frequency_eV": 3.92, "highest_plasma_frequency_eV": 5.01, "resistivity_times_mean_free_path_along_best_axis_1e-16_ohm_m2": 10.1, "resistivity_times_mean_free_path_along_worst_axis_1e-16_ohm_m2": 17.8}, "ground_state": {"method": "r²SCAN", "program": "dft", "energy_above_hull_meV_per_atom": 79, "magnetic_order": "none"}, "notes_on_the_results": {"notes": ["The plasma frequency is 5.01 eV in the ab plane and 3.92 along c, with a root mean square of 4.67. On their own k-mesh, these sums have 0.54 states per eV and atom at the Fermi level.", "The resistivity times λ is 10.1 × 10⁻¹⁶ Ω m² in the ab plane and 17.8 along c, with a harmonic mean of 11.8."]}, "run_times": {"this_property": ["r²SCAN single point with band energies, 3 runs (5 atoms, 588 k-points): from 8 s (bands at 105 k-points) to 16 s (bands at 252 k-points) on 4 vCPUs (Intel Xeon), summing to 35 s.", "BoltzTraP2, band interpolation and Boltzmann transport, 2 runs (5 atoms): 5 s (6 bands, 252 irreducible k-points) and 6 s (5 bands, 105 irreducible k-points) on 4 vCPUs (AMD EPYC).", "Together these used 3.1 vCPU-minutes."]}}